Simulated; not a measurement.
{"formula": "ScCo6Ge4", "space_group": "P-6m2", "property": "orbital make-up of the electronic states", "method": {"name": "r²SCAN, with Löwdin's projections of the states", "program": "our DFT code", "known_error": "In our tests on 61 crystals, our DFT code and VASP agreed within 0.05 eV on a centre and 1 point on a share nine times in ten, but another choice of orbitals often changes a share by 10 to 60% of itself, and typically moves a centre by 0.1 eV, or by 0.3 for an early metal's d and 0.7 for a metal's p."}, "notes": ["Our DFT code projects the states on free atoms' orbitals, made orthogonal by Löwdin's method, and our own script averages over energy, so counts and shares are approximate.", "A shell's centre is the mean energy of the middle 80% of its filled states, over all its element's atoms, and its marks are the means around their 10% and 90% points. Its count includes its share of the bonds, so a formally empty shell has one too.", "Energies are from the Fermi level, and states are counted down to −12 eV, or −17 for Sc 3d, Ge 4s and Ge 4p. A shell may have gaps between its marks, so its centre is a mean and needn't be a level. Weight in a distant band can pull a mark far out, and the centre too.", "Densities of states are of both spins, and are converged to about 5%, except beside narrow peaks and in dips. Those at the Fermi level are averaged over about 0.1 eV, so beside a steep edge they take in its tail.", "The rest of the states lies in shells that aren't named, such as most elements' outer s, or in no orbital, as between the atoms. Most metals' empty p shells aren't projected on, so their neighbours' counts and shares take in part of that weight.", "The d shell of Sc is wide enough to take in part of the neighbours' states, so its weight in the filled states and at the Fermi level can be too high.", "The remaining notes are on the crystal's structure and ground state.", "r²SCAN puts the magnetic metals Cr, Fe and Co too low in energy beside many of their compounds, so one that has been made can seem unstable, most of all where that element is among its competing phases.", "r²SCAN can give a metal moments that are too large, or that the real one lacks, and can choose the wrong order."], "caution": "The crystal's structure or ground state is in some doubt; see the notes after the results.", "values": {"filled_shells": {"Sc 3d": {"electrons_per_atom": 1.9, "centre_eV": -2.28, "lower_mark_eV": -6.7, "upper_mark_eV": -0.5}, "Co 3d": {"electrons_per_atom": 8.0, "centre_eV": -1.87, "lower_mark_eV": -3.9, "upper_mark_eV": -0.6}, "Ge 4s": {"electrons_per_atom": 1.4, "centre_eV": -9.49, "lower_mark_eV": -11.5, "upper_mark_eV": -5.0}, "Ge 4p": {"electrons_per_atom": 3.1, "centre_eV": -4.0, "lower_mark_eV": -6.8, "upper_mark_eV": -1.4}}, "states_at_the_fermi_level_per_eV_per_atom": 0.58, "mean_states_per_eV_per_atom_in_ranges_from_the_fermi_level": {"−1.5 to 0 eV": 1.42, "−0.3 to 0 eV": 0.67, "0 to 0.3 eV": 0.55, "0 to 1.5 eV": 0.55}, "shares_at_the_fermi_level_percent": {"Co 3d": 75, "Ge 4p": 12, "Sc 3d": 6, "Ge 4s": 2, "the rest": 4}, "states_at_the_fermi_level_per_eV_per_atom_of_its_element": {"Sc 3d": 0.4, "Co 3d": 0.79, "Ge 4s": 0.034, "Ge 4p": 0.19}}, "structure": {"cell": {"a": 6.706, "c": 3.645}, "sites": [["Sc", "1a", 0, 0, 0], ["Co", "3j", 0.5375, 0.4625, 0], ["Co", "3k", 0.206, 0.794, 0.5], ["Ge", "1c", "1/3", "2/3", 0], ["Ge", "3k", 0.8106, 0.1894, 0.5]], "relaxed_in": "r²SCAN", "starting_structure": "a calculated one, made by putting other elements into a structure from the Materials Project or the Crystallography Open Database and relaxing it with the learned potential PET-OMat"}, "ground_state": {"method": "r²SCAN", "program": "our DFT code", "energy_above_hull_meV_per_atom": 49, "magnetic_order": "antiferromagnetic"}, "notes_on_the_results": {"notes": ["Within 1.5 eV of the Fermi level the density of states, per eV and atom and averaged over about 0.1 eV, is highest (1.98) at −1.40 eV. Within 1.5 eV of the Fermi level it is lowest (0.37) at +0.35 eV.", "The remaining notes are on the crystal's structure and ground state.", "In its magnetic order, a distortion shifts atoms by up to 0.03 Å, which is averaged out in the structure that is given."]}, "run_times": {"this_property": ["Our DFT code, r²SCAN single point with density of states (22 atoms, 180 k-points, 1,080-point k-mesh for the density of states, spin-polarised): 5.1 min on 16 vCPUs (AMD EPYC)."]}}